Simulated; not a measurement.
{"film": "amorphous In–Ga–Zn oxide (In:Ga:Zn = 2:1:2)", "defect": "an oxygen vacancy", "method": "Plane-wave PAW DFT in VASP 6.6.1, with the potentials In_d, Ga_d_GW, Zn, O and H, at 450 eV, in a periodic amorphous cell of about 72 metal atoms, made self-consistent at the one k-point (¼, ¼, ¼). Each run begins with a rough one in PBEsol, which in a charged cell gives a BRMIX warning, as it starts from neutral atoms. Every run is a single point at a structure that r²SCAN relaxed in our DFT code, in a cell that a learned potential had quenched. A defect's structure is a minimum from a search about one site. It needn't be the lowest there, nor its charge the stable one. The cell has one defect for about 100 O, and a uniform background cancels any charge. Its O are matched to the perfect film's by the least movement, which also names any vacant site, and a distance from the defect is from the nearest of that site and its H. r²SCAN and LAK are meta-GGAs, and HSE06 is a screened hybrid. A quadrupole coupling, as NMR sees it, is C_Q = eQV_zz/h, where V_zz is the largest principal value in size of the electric field gradient at the nucleus, with the atoms at rest and no spin. η is that tensor's asymmetry, from 0 to 1, and near 1 the sign of C_Q means little. Q is 2.85783 for ²H, −25.58 for ¹⁷O, 772 for ¹¹⁵In, 107 for ⁷¹Ga and 122 for ⁶⁷Zn, in mb (Pyykkö, Mol. Phys. 116, 1328, 2018), the last good to 8%. The cores are frozen, so their polarisation is left out. The atoms described are any H, any hydroxyl's O, the nearest metal to any H on metal and, where electrons are trapped, the nearby metal or pair of metals whose spheres gain most s electrons in r²SCAN. Beside an H, those must also match the metals that hold the electrons in our DFT code. If that leaves no O or no metal, the most changed one is added, which is that within 4 Å whose 1s level the defect moves most, up or down. In, Ga and Zn count as bonded to O within 2.65, 2.35 and 2.5 Å, and to H within 2.45, 2.2 and 2.25, and H to O within 1.3.", "film's_making": "The film is modelled by 7 cubic, periodic and stoichiometric cells of 161 atoms, with no surface and no hydrogen of their own. A learned potential cooled each from a melt, at 10 K/ps from 1,900 to 700 K, at no pressure. 1 more of this film's cells was dropped for beginning to crystallise. r²SCAN relaxed the cells to zero pressure, though a cube keeps a shear stress of about 1 GPa, and aged them: it put a vacancy (neutral, and +2) or a proton at each O, or a hydride beside each metal atom, relaxed, undid that and relaxed again, and kept any form that was over 0.04 eV lower with no O–O or metal–metal bond. A wider search can still find lower ones. A sputtered or ALD film isn't made so, and its structure may differ.", "known_errors": "Against PySCF's r²SCAN with all electrons in 11 small molecules, the gradients at In, Ga and Zn were on average 10 to 12% too small with the usual potentials, and 2 to 4% with semicore ones, which free the next s and p shells. With either they were about 4% too small at O, and 3% too large at H. In four cells of amorphous InGaZnO₄, semicore potentials raised In's by 10%, Ga's by 9% and Zn's by 4%. No value here is corrected for that. In five defects' cells with the usual potentials, a cutoff of 600 eV or four k-points moved an element's in r²SCAN by under 1% on average. No larger cell was tried, and no second code has repeated a film.", "lab_check": "Against seven measured couplings of Zn, Ga and O in crystalline oxides and hydroxides, r²SCAN's median miss was 20%, which misses our bar of 15%, LAK's 20% and HSE06's 18%. r²SCAN's were 20 to 26% too small at three Ga, 43% at the one Zn, and up to 17% too large at three O. With semicore potentials, which we tried afterwards, its median miss was 18%. We found none at In or H, or in a film.", "series": "Quadrupole couplings: oxygen vacancies in amorphous In–Ga–Zn oxide (In:Ga:Zn = 2:1:2)", "cell": {"name": "cell 2, site 97", "atoms_with_no_defect": "In28 Ga14 Zn28 O91", "side_Å": 12.71, "film's_density_g/cm³": 6.03}, "charge": "0", "metals_about_the_vacant_site_in_the_perfect_film": "InGaZn", "atoms_within_4_Å_of_the_defect_or_described_below,_by_their_numbers_in_this_cell,_xyz_in_Å": "the vacant site: 0.00 0.00 0.00; Ga 32: 0.76 -1.28 0.64; Zn 51: -1.22 0.43 1.00; In 14: -0.29 1.58 -1.16; O 106: -0.18 1.63 2.21; O 80: -1.72 -2.30 -0.67; O 155: 2.30 -1.47 -1.12; O 97: 2.44 -0.71 1.51; O 124: -2.36 1.81 0.04; O 133: -1.73 0.61 -2.37; O 75: 1.77 1.48 -1.95; O 73: 0.10 -1.43 2.69; O 70: -2.67 -0.60 1.77; O 83: 0.67 -3.16 0.59; O 122: 0.50 3.31 -0.22; In 1: -1.99 -1.42 -2.48; Ga 29: 2.42 -0.20 -2.68; In 19: 1.32 2.98 1.67; O 152: 0.77 -1.01 -3.45; In 12: 0.96 0.32 3.54; Zn 53: -3.55 -1.59 0.19; Zn 66: -3.53 1.12 -1.37; Zn 58: -1.76 -1.63 3.16", "about_this_form": ["In r²SCAN this form's highest filled level lies 0.3 to 0.7 eV under the conduction edge. "], "nuclei": [{"nucleus": "¹⁷O of atom 133", "is": "the most changed O within 4 Å", "neighbours_(and_how_many_O_each_metal_has)": "Zn at 1.99 Å (4 O), In at 2.05 Å (4 O), In at 2.12 Å (5 O), Zn at 2.12 Å (4 O)", "from_the_defect_Å": 3.0, "in_the_perfect_film": "Zn at 1.98 Å (4 O), In at 2.05 Å (4 O), Zn at 2.10 Å (4 O), In at 2.12 Å (6 O)", "moved_from_there_Å": 0.07, "in_the_perfect_film_in_r²SCAN": {"C_Q_MHz": 3.15, "η": 0.73}, "C_Q_MHz": {"r²SCAN": 3.45, "LAK": 3.3, "HSE06": 3.62}, "η": {"r²SCAN": 0.23, "LAK": 0.21, "HSE06": 0.29}}, {"nucleus": "⁷¹Ga of atom 32", "is": "a metal with a share of the trapped electrons", "neighbours": "O at 1.88, 1.97, 2.16 and 2.35 Å; nearest metal Zn at 2.65 Å", "from_the_defect_Å": 1.62, "in_the_perfect_film": "O at 1.80, 1.85, 1.92, 2.15 and 2.20 Å; nearest metal Zn at 2.94 Å", "moved_from_there_Å": 0.24, "s_electrons_gained_in_r²SCAN": 0.1, "in_the_perfect_film_in_r²SCAN": {"C_Q_MHz": 27.1, "η": 0.98}, "C_Q_MHz": {"r²SCAN": 22.1, "LAK": 23.3, "HSE06": 23.0}, "η": {"r²SCAN": 0.96, "LAK": 0.98, "HSE06": 0.98}}], "other_atoms_within_4_Å": {"columns": "the atom (and its neighbours), its distance from the defect in Å, C_Q in MHz in the perfect film in r²SCAN, the same here in r²SCAN, LAK and HSE06, and η here in r²SCAN", "rows": ["Zn 51 (3 O, was 4 O) 1.64 -16.4 -15.9 -15.9 -16.0 0.28", "In 14 (5 O, was 6 O) 1.98 254 -173 172 -183 0.99", "O 106 (In3Zn) 2.75 2.59 2.09 2.04 2.17 0.52", "O 80 (In2Zn) 2.95 5.57 4.65 4.37 4.96 0.34", "O 155 (InGa3) 2.95 -2.01 -2.29 -2.25 -2.35 0.20", "O 97 (InGa2) 2.96 -2.82 -3.51 -3.35 -3.60 0.55", "O 124 (InZn3) 2.98 2.59 -3.59 -3.39 -3.66 0.93", "O 75 (In3Ga) 3.02 2.74 2.14 2.01 2.36 0.86", "O 73 (InGaZn2) 3.05 3.51 2.72 2.62 2.86 0.66", "O 70 (GaZn3) 3.26 -1.33 1.15 1.12 -1.22 0.97", "O 83 (InGaZn) 3.28 4.06 3.81 3.60 3.98 0.91", "O 122 (In2Ga) 3.36 5.21 5.28 4.91 5.53 0.43", "In 1 (4 O) 3.49 347 321 316 340 0.07", "Ga 29 (5 O) 3.61 13.7 12.9 12.9 13.2 0.72", "In 19 (5 O) 3.66 -233 -216 -214 -228 0.89", "O 152 (Ga2Zn) 3.67 4.40 4.40 4.12 4.58 0.22", "In 12 (5 O) 3.68 -179 -162 -160 -173 0.85", "Zn 53 (5 O) 3.90 6.5 5.4 5.4 5.6 0.95", "Zn 66 (4 O) 3.95 30.0 30.7 31.5 31.0 0.20", "Zn 58 (4 O) 3.97 15.1 15.2 15.5 15.6 0.57"]}, "run_times": ["r²SCAN ground state, with core levels and field gradients, in VASP, 2 runs (160 to 161 atoms): 639 to 864 s each on 16 vCPUs (AMD EPYC, Intel Xeon).", "LAK ground state, with core levels and field gradients, in VASP (160 atoms): 436 s on 16 vCPUs (AMD EPYC).", "HSE06 ground state, with core levels and field gradients, in VASP (160 atoms): 3,812 s on 16 vCPUs (Intel Xeon)."]}